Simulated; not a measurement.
{"material": "amorphous Hf₆₉Y₁₇Si₉Al₅ oxide", "family": "amorphous high-κ oxides", "design": {"base": "Hf", "second": "Y", "second_percent": 17, "third": "Al", "third_percent": 5, "fourth": "Si", "fourth_percent": 9, "nitrogen": 0}, "nominal_atomic_percent": {"Al": 1.73, "Hf": 23.88, "O": 65.4, "Si": 3.11, "Y": 5.88}, "method": "One cell of this glass, which learned potentials quenched from the melt and DFT then relaxed. One cell's values scatter about the glass's. Springs kept the hot anions from pairing. So fast a quench leaves more disorder than a real glass has, and the composition may really crystallise or unmix. VASP then calculated the cells in r²SCAN+rVV10 at one k-point, without spin. A cell counts as relaxed if no force is over 0.15 eV/Å. A learned potential proposes how the ions follow a strain or a field, and directions in which it slides are pinned. That can leave one cell's modulus a fifth too high. The moduli are Voigt's averages, an upper bound. Neighbours are counted within 1.32 times the cation's usual distance to its three nearest anions, and their means are over the cations. The mean bond length averages each kind of bond's median. The formation energy is from the elements' crystals and molecules, whose runs had their own cutoff and k-meshes, with no correction. The electrons' responses are plain r²SCAN's. The spectrum is of independent electrons on a finer mesh, with the empty bands raised by HSE06's shift. Tauc's line is fitted where α is 30,000 to 200,000 per cm, and no gap is given where it ends well below the cells' lowest transitions. The index is at 633 nm, from ε∞ in a finite field, with that spectrum's dispersion.", "check_against_measurements": {"summary": "Against measurements on dense films and bulk glasses of oxides and oxynitrides, this method's mean error, and its root-mean-square error in a change, were: density 1% low and 5% (45 cases); Young's modulus 18% low and 21% (29 cases); index 1% high and 3% (34 cases); dielectric constant κ 3% low and 37% (76 cases); Tauc gap 13% low and 23% (31 cases, and 1 with no value). Over amorphous materials of all sorts, they were 1% high and 2% for 50 bond lengths, and 1% high and 13% for 53 coordination numbers. No formation energy or thermal conductivity was compared.", "properties": {"density": {"bar": "met", "least_change_taken_as_resolved": "12%"}, "Young's modulus": {"bar": "missed, with an error in a change of 21% (23% among films), against a bar of 11% and 64% for predicting no change", "least_change_taken_as_resolved": "26%"}, "refractive index": {"bar": "missed, with an error in a change of 4.1% among films, against a bar of 3.5% and 19% for predicting no change", "least_change_taken_as_resolved": "7%"}, "dielectric constant κ": {"bar": "missed, with an error in a change of 37% (45% among films), against a bar of 15% and 90% for predicting no change", "least_change_taken_as_resolved": "57%"}, "Tauc gap": {"bar": "missed, with an error in a change of 23%, against a bar of 9% and 39% for predicting no change", "least_change_taken_as_resolved": "26%"}, "mean bond length": {"bar": "missed, with an error in a change of 2.7% among films, against a bar of 2% and 22% for predicting no change", "least_change_taken_as_resolved": "4%"}, "mean coordination number": {"bar": "missed, with an error in a change of 13% (15% among films), against a bar of 10% and 69% for predicting no change", "least_change_taken_as_resolved": "17%"}}}, "atoms_in_the_cell": {"Al": 2, "Hf": 24, "O": 66, "Si": 3, "Y": 6}, "density_g_per_cm3": 8.291, "youngs_modulus_gpa": 149.559, "mean_coordination": 6.343, "mean_bond_length_angstrom": 2.112, "formation_energy_ev_per_atom": -3.682, "bulk_modulus_gpa": 108.215, "shear_modulus_gpa": 58.897, "failures": [], "structure_from_the_learned_potential": {"cubic_cell_side_angstrom": 10.656, "positions_angstrom": {"Al": [[8.463, 4.442, 8.437], [6.247, 3.454, 6.344]], "Hf": [[9.112, 5.042, 5.532], [3.884, 7.611, 9.178], [0.975, 2.766, 10.523], [6.648, 9.291, 9.079], [2.041, 8.024, 3.01], [0.379, 6.806, 0.445], [3.829, 2.272, 5.633], [6.649, 6.577, 0.332], [8.531, 3.989, 0.856], [6.857, 7.092, 6.546], [1.838, 0.168, 4.083], [4.309, 5.624, 4.94], [5.382, 8.196, 3.255], [6.464, 1.218, 1.366], [4.266, 0.903, 9.653], [4.182, 9.249, 6.215], [5.31, 4.334, 8.831], [0.505, 2.649, 6.681], [9.402, 8.106, 8.701], [9.587, 2.322, 3.382], [1.609, 5.329, 8.613], [10.577, 10.16, 1.346], [6.619, 4.118, 3.36], [1.107, 7.469, 6.056]], "O": [[7.714, 7.583, 9.627], [7.811, 6.574, 4.937], [3.098, 0.395, 6.01], [10.558, 1.027, 7.772], [6.933, 7.689, 2.053], [2.494, 6.708, 4.713], [1.34, 3.362, 8.465], [5.395, 0.131, 7.803], [0.863, 5.612, 6.756], [2.209, 3.398, 5.67], [3.369, 9.662, 9.188], [3.333, 4.709, 3.34], [5.251, 2.742, 2.275], [7.06, 3.315, 7.957], [1.461, 6.212, 2.161], [7.576, 3.765, 5.2], [0.091, 8.817, 7.284], [3.574, 9.272, 4.166], [5.399, 8.127, 7.749], [6.366, 10.268, 2.881], [6.175, 0.198, 10.27], [6.101, 9.799, 5.596], [4.85, 5.811, 10.35], [0.981, 9.008, 4.631], [5.918, 1.713, 5.698], [1.867, 9.855, 2.157], [10.631, 0.896, 10.534], [9.51, 3.662, 7.126], [8.603, 10.553, 1.816], [3.241, 1.625, 3.56], [1.336, 4.799, 10.636], [10.303, 3.162, 1.612], [3.867, 7.523, 2.195], [10.456, 6.442, 4.626], [2.603, 2.962, 1.315], [5.106, 7.559, 5.254], [8.582, 9.949, 9.338], [2.306, 7.043, 10.242], [7.737, 2.522, 2.522], [8.428, 5.93, 7.359], [5.43, 8.246, 10.358], [6.77, 4.876, 1.494], [5.092, 3.744, 4.833], [0.471, 1.034, 5.317], [9.191, 6.057, 0.877], [0.131, 8.815, 10.241], [9.552, 3.581, 9.718], [5.749, 5.33, 6.72], [8.584, 9.007, 4.09], [2.339, 1.386, 9.717], [2.762, 8.064, 7.128], [7.603, 2.278, 0.113], [7.269, 4.998, 9.707], [10.616, 8.166, 2.046], [7.899, 0.65, 7.048], [10.416, 3.499, 4.791], [10.556, 6.47, 9.105], [0.292, 0.917, 2.817], [4.533, 3.091, 7.298], [8.724, 4.72, 3.229], [8.476, 0.812, 4.293], [4.787, 2.833, 9.939], [3.547, 5.624, 8.272], [5.622, 5.969, 3.53], [8.031, 8.615, 7.223], [4.276, 0.847, 1.121]], "Si": [[7.963, 10.257, 3.309], [6.409, 0.438, 6.51], [3.749, 2.093, 2.068]], "Y": [[3.28, 5.279, 1.23], [8.89, 7.011, 3.011], [8.668, 1.468, 9.015], [9.494, 10.211, 5.954], [1.325, 4.843, 3.989], [1.234, 10.303, 8.907]]}}, "structure_relaxed_by_dft": {"cubic_cell_side_angstrom": 10.638, "positions_angstrom": {"Al": [[8.468, 4.435, 8.443], [6.252, 3.427, 6.339]], "Hf": [[9.108, 5.038, 5.543], [3.895, 7.595, 9.168], [0.966, 2.772, 10.511], [6.642, 9.29, 9.049], [2.052, 8.02, 2.995], [0.375, 6.799, 0.448], [3.827, 2.257, 5.622], [6.657, 6.592, 0.338], [8.515, 3.992, 0.876], [6.844, 7.076, 6.539], [1.825, 0.165, 4.076], [4.271, 5.608, 4.966], [5.362, 8.177, 3.28], [6.455, 1.221, 1.348], [4.262, 0.935, 9.593], [4.169, 9.234, 6.245], [5.318, 4.339, 8.813], [0.523, 2.667, 6.676], [9.389, 8.087, 8.684], [9.542, 2.342, 3.394], [1.605, 5.337, 8.608], [10.544, 10.145, 1.35], [6.584, 4.119, 3.362], [1.096, 7.445, 6.03]], "O": [[7.68, 7.557, 9.562], [7.783, 6.541, 4.921], [3.08, 0.386, 6.007], [10.547, 1.027, 7.752], [6.914, 7.688, 2.061], [2.472, 6.672, 4.687], [1.34, 3.367, 8.46], [5.375, 0.103, 7.741], [0.824, 5.601, 6.76], [2.231, 3.422, 5.664], [3.384, 9.658, 9.119], [3.345, 4.686, 3.328], [5.238, 2.749, 2.273], [7.062, 3.302, 7.953], [1.475, 6.204, 2.139], [7.573, 3.753, 5.19], [0.096, 8.787, 7.269], [3.556, 9.236, 4.167], [5.394, 8.105, 7.743], [6.335, 10.261, 2.877], [6.178, 0.243, 10.2], [6.091, 9.745, 5.553], [4.855, 5.832, 10.316], [0.97, 8.988, 4.624], [5.914, 1.698, 5.655], [1.865, 9.854, 2.145], [10.609, 0.9, 10.521], [9.496, 3.65, 7.132], [8.565, 10.545, 1.811], [3.24, 1.608, 3.553], [1.348, 4.798, 10.624], [10.303, 3.17, 1.642], [3.869, 7.502, 2.18], [10.439, 6.415, 4.606], [2.583, 2.953, 1.325], [5.068, 7.526, 5.281], [8.585, 9.921, 9.33], [2.28, 7.035, 10.177], [7.709, 2.525, 2.514], [8.411, 5.918, 7.355], [5.431, 8.264, 10.352], [6.754, 4.893, 1.508], [5.081, 3.74, 4.844], [0.485, 1.055, 5.309], [9.158, 6.068, 0.883], [0.127, 8.788, 10.23], [9.562, 3.583, 9.724], [5.746, 5.298, 6.73], [8.567, 8.99, 4.08], [2.335, 1.393, 9.689], [2.754, 8.018, 7.107], [7.601, 2.287, 0.114], [7.272, 4.984, 9.709], [10.609, 8.157, 2.053], [7.88, 0.631, 7.039], [10.408, 3.499, 4.805], [10.51, 6.431, 9.106], [0.254, 0.897, 2.832], [4.542, 3.038, 7.311], [8.722, 4.685, 3.215], [8.45, 0.816, 4.296], [4.774, 2.862, 9.95], [3.553, 5.608, 8.245], [5.594, 5.965, 3.549], [8.024, 8.606, 7.197], [4.28, 0.856, 1.089]], "Si": [[7.93, 10.243, 3.312], [6.407, 0.415, 6.457], [3.742, 2.084, 2.059]], "Y": [[3.306, 5.271, 1.228], [8.866, 6.998, 3.011], [8.656, 1.466, 9.004], [9.507, 10.208, 5.946], [1.311, 4.804, 3.906], [1.233, 10.287, 8.893]]}}, "run_times": ["melt and quench on the learned potential PET-MAD-S 1.6 (with VASP's single points, to correct its pressure), 6 runs (99 to 101 atoms): 5,956 to 7,505 s each on 4 vCPUs (AMD EPYC).", "r²SCAN+rVV10 relaxation in VASP, 6 runs (99 to 101 atoms): 261 to 646 s each on 16 vCPUs (AMD EPYC, Intel Xeon).", "r²SCAN response to a field in VASP, 4 runs (99 to 101 atoms): 1,023 to 3,679 s each on 16 vCPUs (AMD EPYC, Intel Xeon).", "r²SCAN+rVV10 force constants in VASP, 4 runs (99 to 101 atoms): 654 to 1,252 s each on 16 vCPUs (AMD EPYC, Intel Xeon).", "r²SCAN+rVV10 elastic constants in VASP, 6 runs (99 to 101 atoms): 971 to 1,570 s each on 16 vCPUs (AMD EPYC, Intel Xeon).", "HSE06 levels in VASP, 4 runs (99 to 101 atoms): 232 to 386 s each on 16 vCPUs (AMD EPYC, Intel Xeon).", "r²SCAN optical spectrum in VASP, 4 runs (99 to 101 atoms): 630 to 951 s each on 16 vCPUs (AMD EPYC, Intel Xeon)."]}